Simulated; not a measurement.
{"formula": "BaAl4O7", "space_group": "Pnma", "property": "point defect", "of": {"defect": "O vacancy", "site": ["O", "8d", 0.1097, 0.6134, 0.6454]}, "method": {"name": "r²SCAN supercell at one k-point, searched from several starting structures in PBEsol, corrected for its size, and set against HSE06's band edges", "program": "VASP 6.6.1, with our DFT code for the band edges and the permittivity, and pydefect 0.10.1 for the correction", "known_error": "Seven anion vacancies' levels were 0.6 eV from measured ones on average; formation energies were 0.5 eV off for Schottky and Frenkel pairs, nearly all in halides, and a like calculation of neutral oxygen vacancies was 0.8 eV off."}, "notes": ["The remaining notes are on the crystal's structure and ground state.", "The gap in r²SCAN is typically 20 to 30% too narrow, by our tests."], "caution": "Some of these results are doubtful; see the notes after them.", "values": {"host_band_gap_eV": 6.03, "stable_charges": [2, 0], "further_charges_may_be_stable": true, "transition_levels": [{"charges": "+2/0", "above_valence_band_eV": 3.91, "below_conduction_band_eV": 2.12}], "formation_energy_with_fermi_level_at_valence_band_top_eV": {"+2": -7.08, "+1": -2.65, "0": 0.74}, "formation_energy_with_fermi_level_in_mid_gap_eV": -1.05, "growth_for_these_energies": {"favours_the_defect": "most", "chemical_potentials_from_elements_at_0_K_eV": {"O": -5.5}, "in_equilibrium_with": ["the phases into which the crystal would decompose, in its place", "solid Ba₂Al₆O₁₁ (structure by analogy)", "solid Ba₇Al₆₄O₁₀₃ from the Materials Project", "solid BaAl₄ from the Materials Project"]}, "opposite_growth": {"chemical_potentials_from_elements_at_0_K_eV": {"O": -1.1}, "in_equilibrium_with": ["the phases into which the crystal would decompose, in its place", "O₂ gas at 1000 K and 1 bar"], "adds_to_formation_energy_eV": 4.4}}, "structure": {"cell": {"a": 10.264, "b": 12.891, "c": 4.898}, "sites": [["Ba", "4c", 0.1664, 0.25, 0.2266], ["Al", "8d", 0.0922, 0.6319, 0.2937], ["Al", "8d", 0.1569, 0.0016, 0.7997], ["O", "4c", 0.3384, 0.25, 0.7082], ["O", "8d", 0.0693, 0.1162, 0.8024], ["O", "8d", 0.1097, 0.6134, 0.6454], ["O", "8d", 0.1899, 0.5312, 0.1453]], "relaxed_in": "r²SCAN", "starting_structure": "a calculated one from the Materials Project"}, "ground_state": {"method": "r²SCAN", "program": "our DFT code", "energy_above_hull_meV_per_atom": 40, "magnetic_order": "none"}, "notes_on_the_results": {"notes": ["Charges from +2 to 0 were calculated, in a supercell of 96 atoms whose images lie 9.8 Å apart. There, at one mean-value k-point, away from Γ, VASP relaxed ten defect structures with PBEsol, and then, with r²SCAN, the best at each charge that the defect held. A relaxation stops, often at its first step in the second functional, once it is predicted to gain under 4 meV more in the first or 8 meV in the second, and that gain is counted. One that runs out of steps may have up to 50 meV left. The size correction (after Kumagai and Oba) uses a static permittivity of 8.6 to 16.8 by axis. Of three sites it is on the one that is lowest at a charge of +2, by 0.18 and 1.99 eV in PBEsol. Its other charges were started only there, and on another site its levels may differ. Of the four sites that O has, only three were calculated.", "Aligned by the mean electrostatic potential, HSE06's valence-band top lies 0.82 eV below r²SCAN's, and its conduction-band bottom 0.17 eV above r²SCAN's, whose gap is 5.05 eV with the supercell's settings. Unless it is said below, a deep level stays put while those edges move, so its depth changes by that edge's shift.", "The level (+2/0) takes more than one electron at once (negative U), and there the charge +1 lies 0.53 eV higher.", "At a charge of +2, one Al atom nearby moves 1.1 Å away from the site, and then has 4 O at 1.70 to 1.88 Å, while one other Al atom moves 0.9 Å away from the site. At a charge of 0, its 2 nearest Al (at first 1.74 Å away) move about 0.15 Å inwards.", "These energies put the crystal 40 meV per atom above its competing phases of other formulas, so it is taken as level with them, which narrows the chemical potentials' range or fixes them.", "No run was made at a negative charge, since the search stops where PBEsol shows no level of the defect's own for more electrons, so such a state isn't ruled out.", "O₂ is taken as no richer than at 1000 K and 1 bar, and all else is at 0 K. With the Fermi level less than 3.54 eV above the valence-band top its energy is below zero, so it would form until it had pushed the Fermi level back.", "Only the nearest neighbours are listed, so longer bonds may be left out. HSE06 often makes so wide a gap too narrow, by a few tenths of an eV or, in the widest, by over 2 eV, so levels may lie further from one edge or both than is given, and one just inside the true gap may be missed. The edges' error also passes into the formation energies of charged states, and of those with a shallow or localised carrier.", "The remaining notes are on the crystal's structure and ground state.", "The crystal's relaxation began in space group Pmc2_1 with 48 atoms in the primitive cell, and ended within 0.03 Å of the higher symmetry of space group Pnma.", "Another structure of this formula, one built by analogy with a form of SrAl₄O₇, in space group C2/c, lies 24 meV per atom below the crystal."]}, "run_times": {"this_property": ["Our DFT code, r²SCAN single point (48 atoms, 16 k-points): 42 s on 4 vCPUs (Intel Xeon).", "Our DFT code, r²SCAN single point (48 atoms, 72 k-points): 41 s on 16 vCPUs (Intel Xeon).", "Our DFT code, HSE06 single point with band energies (48 atoms, 8 k-points, bands at 1 k-point): 91 s on 32 vCPUs (AMD EPYC).", "Our DFT code, r²SCAN single point with band energies (48 atoms, 32 k-points, bands at 4 k-points): 15 s on 16 vCPUs (AMD EPYC).", "Our DFT code, r²SCAN DFPT Γ-point phonons, permittivity and Born charges with their ground state (48 atoms, 16 k-points, further k-points of its own for the field's response): 4.8 min on 16 vCPUs (Intel Xeon).", "pydefect, finite-size charge corrections, 8 runs: 2 to 4 s each on 4 vCPUs, summing to 22 s.", "Its runs, timed or not, include those on the perfect crystal, and any on an element, but not those behind its hull of competing phases."]}}